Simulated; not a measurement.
{"formula": "BaTmFe4O7", "space_group": "P2_1", "property": "relaxed structure and formation energy", "method": {"name": "r²SCAN+U (U = 2.5 eV on Fe)", "program": "our DFT code", "known_error": "On oxides and halides with a U in our tests, it missed measured formation enthalpies by 0.03 eV per atom and volumes by 1% on average. Its competing phases and elements may have used any of our builds. Put on one zero, their energies agreed within 0.13 meV per atom in nine of ten, but about one magnetic run in fifty ended in another state."}, "notes": ["A learned potential took the relaxation's first steps, and DFT finished it. No distortion of lower symmetry was looked for, except any that an order of spins or orbitals brings, so the crystal may be unstable against one.", "The hull is built from a list of measured and predicted phases of these elements, in the same method. Most of those were relaxed by a learned potential and then loosely by DFT, which in a few left the potential's cell as it was.", "The energies of the metals with a U, and of O₂, F₂ and Cl₂, each have a shift that is fitted to measured formation enthalpies.", "A label such as Fe1 counts that element's sites, in the structure's order.", "The formation energy is relative to bcc Ba, hcp Tm (taken without spin, though weak 5d moments would lower that metal by about 25 meV per atom in r²SCAN with 4f frozen), Fe's fitted energy and O₂'s fitted energy.", "Tm is calculated as trivalent, with its 4f electrons held in the core, so their moment and levels are left out. Its PAW file is pslibrary's, regenerated with an added f projector that was set by agreement with VASP.", "Holding 4f in the core leaves false steps in formation energy from one lanthanide to the next. In our tests against measurement, and relative to La₂O₃, the sesquioxides in plain r²SCAN are bound too weakly by 0.4 eV for each Pr, 0.25 for Nd and 0.1 for Sm, and too strongly by up to 0.1 for Tb to Er and 0.2 for Tm. Gd's and Lu's, with 4f in the valence, are 0.15 and 0.2 too weak on that scale. The steps are smaller in alloys. The energy above the hull mostly cancels these steps. A frozen 4f shell overstates the lanthanides' contraction. In our r²SCAN tests against measured cells, insulators' volumes were typically 2% too large with Pr or Nd and 1 to 2% too small with Dy to Tm, against 0.5% too large with Y, La or Lu. Tm's empty 4f level may really lie below the conduction band, and narrow the gap.", "In our tests on oxides, the gap in r²SCAN with a U missed measured ones by 0.5 eV on average, and was about as often too wide as too narrow.", "r²SCAN+U can choose the wrong magnetic order, or give one to a crystal that really has none.", "With a U, an order of the d orbitals can distort a crystal far more than it really does."], "caution": "Some of these results are doubtful; see the notes after them.", "structure": {"cell": {"a": 6.247, "b": 9.094, "c": 6.261, "beta": 90.95}, "sites": [["Ba", "2a", 0.2317, 0, 0.2645], ["Tm", "2a", 0.2453, 0.2525, 0.7506], ["Fe", "2a", 0.0084, 0.8734, 0.7674], ["Fe", "2a", 0.2473, 0.6267, 0.4969], ["Fe", "2a", 0.2834, 0.6305, 0.9736], ["Fe", "2a", 0.496, 0.8714, 0.7343], ["O", "2a", 0.0294, 0.2425, 0.4625], ["O", "2a", 0.0424, 0.7763, 0.0354], ["O", "2a", 0.2204, 0.494, 0.7417], ["O", "2a", 0.2376, 0.4955, 0.2337], ["O", "2a", 0.2434, 0.0024, 0.7219], ["O", "2a", 0.438, 0.2216, 0.0487], ["O", "2a", 0.4637, 0.7757, 0.4384]], "relaxed_in": "r²SCAN+U (U = 2.5 eV on Fe)", "before_relaxation": {"source": "a calculated one from the Materials Project", "space_group": "I-4", "cell": {"a": 6.484, "c": 8.916}, "sites": [["Ba", "2a", 0, 0, 0], ["Tm", "2c", 0, 0.5, 0.25], ["Fe", "8g", 0.0239, 0.2597, 0.6322], ["O", "2b", 0, 0, 0.5], ["O", "4f", 0, 0.5, 0.5016], ["O", "8g", 0.2034, 0.2201, 0.2305]]}}, "values": {"formation_energy_eV_per_atom": -2.26, "energy_above_hull_meV_per_atom": 36, "band_gap_eV": 1.67, "gap_is_direct": false, "least_direct_gap_eV": 1.78, "density_g_per_cm3": 5.99, "volume_Å3_per_atom": 13.68, "magnetic_order_without_4f_moments": "ferrimagnetic", "kind_of_order_is_decided_in_this_method": false, "net_moment_without_4f_moments_μB_per_formula_unit": 1.0, "dimensions_of_bonding": 3, "is_polar": true, "nearest_neighbours_Å": {"Fe–O": 1.88, "Tm–O": 2.2, "Ba–O": 2.72}, "neighbours": {"Ba": "9 O (6 at 2.72 to 2.86 and 3 at 3.34 to 3.42 Å) [2 more O at 3.56 to 3.64 Å]", "Tm": "6 O at 2.20 to 2.28 Å [TmO₆ octahedron, angles 82 to 101°]", "Fe1": "4 O (1 at 1.88 and 3 at 1.90 Å) [FeO₄ tetrahedron, angles 105 to 113°]", "Fe2, Fe3 and Fe4": "4 O at 1.93 to 2.06 Å [FeO₄ tetrahedron, angles 97 to 130°]", "O1, O3 and O5": "2 Fe at 1.88 to 2.04 Å, 1 Tm at 2.20 to 2.28 Å and 2 Ba (1 at 2.82 to 2.86 and 1 at 3.34 to 3.42 Å)", "O2, O6 and O7": "2 Fe at 1.90 to 2.05 Å, 1 Tm at 2.20 to 2.27 Å and 1 Ba at 2.72 to 2.76 Å", "O4": "4 Fe at 1.90 to 2.06 Å"}, "shortest_distances_of_other_pairs_Å": {"Fe–Fe": 2.98, "Ba–Fe": 3.55, "Tm–Fe": 3.57, "Ba–Tm": 3.73}, "lowest_mixture_of_other_formulas": [{"formula": "BaFe2O4", "space_group": "Cmc2_1", "share_of_atoms": 0.538, "formation_energy_eV_per_atom": -2.172, "structure_is_from": "the Materials Project"}, {"formula": "TmFeO3", "space_group": "Pnma", "share_of_atoms": 0.385, "formation_energy_eV_per_atom": -2.929, "structure_is_from": "the Materials Project"}, {"formula": "Fe", "share_of_atoms": 0.077}], "energy_above_that_mixture_meV_per_atom": 36}, "notes_on_the_results": {"notes": ["The crystal's relaxation began in space group I-4 with 13 atoms in the primitive cell, and didn't keep that symmetry.", "Through its 9 O, Ba shares a face with 1 Tm, edges with 3 Tm and 6 Fe, and corners with 6 Ba and 6 Fe. Through its 6 O, Tm shares a face with 1 Ba, edges with 3 Ba, and corners with 12 Fe. Through their 4 O, Fe1 and Fe2 each share edges with 2 Ba, and corners with 1 Ba, 3 Tm and 6 Fe (Fe–O–Fe 100 to 118°). Through their 4 O, Fe3 and Fe4 each share an edge with 1 Ba, and corners with 2 Ba, 3 Tm and 6 Fe (Fe–O–Fe 100 to 118°).", "Another structure of this formula, one from the Materials Project in space group P1, lies 6 meV per atom above the crystal.", "The lowest calculated mixture of competing phases rests on the fitted energy of Fe, with which that metal's compounds are usually off by 0.1 eV for each of its atoms, and seldom by over 0.3. Alloys and other metal-rich compounds of Fe are left out in r²SCAN+U, and one of them might lower the mixture.", "The magnetic order is undecided, since the runs disagree on how the lowest states rank.", "Against the structure on which the magnetic orders were first compared, the lowest one's relaxation strains the crystal by up to 2.7% and shifts atoms by up to 0.19 Å.", "Occupations of the d shells' natural orbitals, out of 1 for each spin, with U = 2.5 eV on Fe: Fe2, majority 1.00, 0.99 × 2, 0.98 × 2 and minority 0.98, 0.14, 0.09, 0.07, 0.06; Fe3, majority 1.00 × 2, 0.99 × 2, 0.98 and minority 0.92, 0.13, 0.11, 0.08, 0.05; Fe1, majority 1.00 × 2, 0.99 × 3 and minority 0.26, 0.22, 0.21, 0.12 × 2; Fe4, majority 1.00, 0.99 × 3, 0.97 and minority 0.98, 0.14, 0.09, 0.07, 0.06.", "The electrons with a U may settle in several states, and this is the lowest that a search found in this cell. The orbitals with a U have less symmetry than the starting structure, and the atoms were free to follow.", "The band gap runs from the top of the valence bands at a point near k = (0.44, 0, 0.3) in the majority spin to the bottom of the conduction bands at the zone-boundary point k = (0.5, 0, −0.5) in the other. At their nearest, the two edges' k-points lie 0.21 Å⁻¹ apart. The least direct gap within one spin lies at a point near k = (0.21, 0.16, −0.02). Here k is in the reciprocal axes of the conventional cell."]}, "run_times": {"relaxation_and_ground_state": ["The learned potential PET-OMat, first guess at the structure, which DFT may not use (13 atoms): 6 s on 4 vCPUs (AMD EPYC).", "Our DFT code, r²SCAN+U single point, 8 runs (spin-polarised): from 42 s (13 atoms, 4×4×4 k-mesh) to 3.4 min (26 atoms, 24 k-points, light settings) on 4 vCPUs (AMD EPYC), summing to 17 min.", "Our DFT code, r²SCAN+U single point, 3 runs (26 atoms, spin-polarised): from 2.7 min (24 k-points, light settings) to 4.4 min (100 k-points) on 16 vCPUs (AMD EPYC), summing to 11 min.", "Our DFT code, r²SCAN+U search for the lowest filling of the orbitals, 3 runs (spin-polarised, light settings): from 90 s (26 atoms, 8 k-points) to 3.8 min (13 atoms, 16 k-points) on 4 vCPUs (AMD EPYC), summing to 6.8 min.", "Our DFT code, r²SCAN+U single point, 15 runs: from 19 s (13 atoms, 48 k-points, light settings) to 77 s (26 atoms, 24 k-points, spin-polarised, light settings) on 4 vCPUs (AMD EPYC), summing to 9.8 min.", "Our DFT code, r²SCAN+U single point, 11 runs (spin-polarised): from 17 s (26 atoms, 30 k-points, light settings) to 84 s (26 atoms, 100 k-points) on 16 vCPUs (AMD EPYC), summing to 5.0 min.", "Our DFT code, r²SCAN+U relaxation, 8 runs (spin-polarised): from 16 s (13 atoms, 48 k-points, 5 steps) to 4.5 min (26 atoms, 72 k-points, 11 steps) on 16 vCPUs, summing to 14 min.", "Our DFT code, r²SCAN+U relaxation (26 atoms, 60 k-points, spin-polarised, 16 steps): 37 min on 16 vCPUs (Intel Xeon).", "Our DFT code, r²SCAN+U single point with band energies, 3 runs (26 atoms, 100 k-points, spin-polarised): from 56 s (bands at 15 k-points) to 1.8 min (bands at 88 k-points) on 16 vCPUs (AMD EPYC), summing to 4.1 min.", "Together these used 21 vCPU-hours."]}}